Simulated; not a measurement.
{"formula": "V2Rh3Pt4", "space_group": "C2/m", "property": "electric field gradients and quadrupole couplings", "method": {"name": "r²SCAN", "program": "dft", "known_error": "These runs use the DFT code's usual PAW data, as the ground state did."}, "notes": ["The gradients are for atoms at rest. Vzz is the tensor's principal value of largest size. A coupling is the size of eQVzz/h, for the isotope's tabulated quadrupole moment Q (Stone, IAEA, INDC(NDS)-0833, 2021). A site's number counts its element's sites in the structure's order.", "Spin–orbit coupling is left out, which can move the gradients at and beside Pt. In our tests it moved some heavy elements' by next to nothing, and Bi's in Bi₂Se₃ by over half.", "The gradients are those of the magnetic state, whose order, uneven filling of the orbitals or slight distortion can give a site a gradient or an asymmetry that the structure's symmetry forbids. Where it makes a site's atoms differ, the largest is given. An NQR line leaves out the hyperfine field of that order, which would split it."], "caution": "Some of these results are doubtful; see the notes after them.", "values": {"sites": {"V": {"Vzz_1e21_V_per_m2": 0.84, "asymmetry": 0.98, "isotope": "51V", "quadrupole_coupling_size_MHz": 1.05, "highest_NQR_line_MHz": 0.202}, "Rh1": {"Vzz_1e21_V_per_m2": -5.72, "asymmetry": 0.3}, "Rh2": {"Vzz_1e21_V_per_m2": -1.77, "asymmetry": 0.36}, "Pt1": {"Vzz_1e21_V_per_m2": -3.23, "asymmetry": 0.62, "Vzz_axis": "at 38° to its shortest bond (to Rh)"}, "Pt2": {"Vzz_1e21_V_per_m2": 3.17, "asymmetry": 0.23, "Vzz_axis": "along its bonds to Rh and V"}}}, "structure": {"cell": {"a": 8.647, "b": 3.846, "c": 8.137, "beta": 109.01}, "sites": [["V", "4i", 0.3304, 0, 0.7704], ["Rh", "2a", 0, 0, 0], ["Rh", "4i", 0.3288, 0, 0.4487], ["Pt", "4i", 0.0019, 0, 0.6711], ["Pt", "4i", 0.3319, 0, 0.1081]], "relaxed_in": "r²SCAN", "starting_structure": "a calculated one from the Alexandria database"}, "ground_state": {"method": "r²SCAN", "program": "dft", "energy_above_hull_meV_per_atom": 40, "magnetic_order": "ferromagnetic", "kind_of_order_is_decided_in_this_method": false}, "notes_on_the_results": {"notes": ["By Löwdin's projections in the DFT code, Pt1's d orbitals hold 8.89 electrons, and dxy + dx²−y² − (dxz + dyz)/2 − dz² is +0.02, with z along the axis of Vzz; Pt2's d orbitals hold 8.89 electrons, and dxy + dx²−y² − (dxz + dyz)/2 − dz² is −0.06, with z along the axis of Vzz. These counts move charge from anions to cations, so they compare only between sites with like neighbours, and to about 0.03 electron. A positive imbalance makes Vzz more positive, but uneven p orbitals, which aren't counted, often outweigh it.", "The gradient at Pt1 and Pt2 is what is left of large parts that cancel.", "At V, Rh1 and Rh2, a coarser mesh of k-points may change the gradient by up to a quarter, or by 0.04 × 10²¹ V/m² where it is small.", "We haven't compared a gradient at Pt1 and Pt2 with measurement, so the known error doesn't cover it.", "Where the asymmetry is near 1, Vzz's sign and axis say little.", "The remaining notes are on the crystal's structure and ground state.", "The magnetic order is undecided, since the lowest states are too close to rank with confidence. DFT often gives a metal weak moments that the real one lacks, so this one's may not be real."]}, "run_times": {"this_property": ["r²SCAN single point with electric field gradients (9 atoms, 3,388 k-points, spin-polarised): 5.9 min on 16 vCPUs (Intel Xeon).", "r²SCAN single point with electric field gradients on a coarser k-mesh as a check (9 atoms, 1,512 k-points, spin-polarised): 2.9 min on 16 vCPUs (Intel Xeon).", "r²SCAN single point (9 atoms, 720 k-points, spin-polarised): 2.0 min on 16 vCPUs (AMD EPYC).", "Together these used 2.9 vCPU-hours."]}}